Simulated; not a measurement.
{"formula": "NiTi3S6", "space_group": "R-3", "property": "Raman spectrum", "method": {"name": "harmonic modes at Γ, from force constants by displacements in r²SCAN", "program": "The DFT code, with our own scripts for the modes and their symmetries", "known_error": "In our tests on 8 metals, half of 23 measured Raman lines were met within 2.1%, but three were 13 to 15% off."}, "notes": ["Only a few kinds of bond are examined in naming a mode's motion, so it may also stretch others.", "The lines' areas aren't calculated.", "Scattering by magnons is left out.", "The k-points can move a metal's low modes far: in our tests a denser mesh raised one by half in one metal, and made a large imaginary one real in another.", "The remaining notes are on the crystal's structure and ground state.", "Without a U, r²SCAN can turn an insulating sulfide or selenide with moments into a metal, as r²SCAN did GaV₄S₈ in our tests, though most such metals had no gap in HSE06 either.", "r²SCAN can give a metal moments that are too large, or that the real one lacks, and can choose the wrong order."], "caution": "Some of these results are doubtful; see the notes after them.", "values": {"lines_allowed_by_symmetry": 8, "strongest_line_cm-1": null, "strongest_line_percent_of_area": null, "strongest_line_efficiency_1e-9_per_cm_per_sr": null, "total_efficiency_1e-9_per_cm_per_sr": null, "lines": [{"frequency_cm-1": 153, "symmetry": "Ag", "kinetic_energy_and_motion": "Ti 81%, S 19%"}, {"frequency_cm-1": 185, "symmetry": "Eg", "kinetic_energy_and_motion": "Ti 73%, S 27%"}, {"frequency_cm-1": 248, "symmetry": "Eg", "kinetic_energy_and_motion": "S 97%"}, {"frequency_cm-1": 274, "symmetry": "Eg", "kinetic_energy_and_motion": "S 99%"}, {"frequency_cm-1": 281, "symmetry": "Ag", "kinetic_energy_and_motion": "S 82%, Ti 18%; stretches Ti–S"}, {"frequency_cm-1": 312, "symmetry": "Ag", "kinetic_energy_and_motion": "S 100%"}, {"frequency_cm-1": 321, "symmetry": "Eg", "kinetic_energy_and_motion": "S 77%, Ti 23%; stretches Ti–S"}, {"frequency_cm-1": 364, "symmetry": "Ag", "kinetic_energy_and_motion": "S 99%"}], "optical_modes_by_where_symmetry_allows_them": {"Raman": "4Ag + 4Eg", "infrared": "5Au + 5Eu"}}, "structure": {"cell": {"a": 5.902, "c": 17.081}, "sites": [["Ni", "3a", 0, 0, 0], ["Ti", "3b", 0, 0, 0.5], ["Ti", "6c", 0, 0, 0.1715], ["S", "18f", 0.003, 0.3295, 0.0826]], "relaxed_in": "r²SCAN", "starting_structure": "a measured one from the Crystallography Open Database"}, "ground_state": {"method": "r²SCAN", "program": "dft", "energy_above_hull_meV_per_atom": 0, "magnetic_order": "ferrimagnetic"}, "notes_on_the_results": {"notes": ["In r²SCAN the crystal has no gap, so any laser would be in resonance.", "A separate calculation of its harmonic spectrum, by frozen waves, found no imaginary mode at its own wavevectors."]}, "run_times": {"this_property": ["r²SCAN finite-difference Γ-point phonons with their ground state (10 atoms, 648 k-points, spin-polarised): 13 min on 16 vCPUs (AMD EPYC)."]}}